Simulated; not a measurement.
{"step": "Ru(PhEt)(chd)* + O* → Ru(PhEt)* + cyclo[CH(O)CH2CH2CHCHCH]*", "abbreviations": {"PhEt": "ethylbenzene, C8H10", "chd": "1,3-cyclohexadiene, C6H8"}, "face": "Ru(0001)", "about": "Part of a network of reactions for the thermal atomic layer deposition of Ru on itself. The slab was cut from the crystal at rev-vdW-DF2's lattice (a = 2.711, c = 4.276 Å), and is 6.4 Å thick, with its lowest 50% of atoms held. In rev-vdW-DF2's tests of this slab with Cl, CO and an adatom, a finer k-mesh than the energies' moved an energy of adsorption by up to 0.01 eV (0.5%), a wider cell (where the site was the same) by 0.01 eV (0.6%), and more held layers by 0.07 eV (3.3%), where the percentages are of those energies' mean size.", "method": "Plane-wave PAW DFT in our DFT code. rev-vdW-DF2 made the structures and vibrations, from starts that learned potentials proposed, and r²SCAN+rVV10, optB88-vdW and RPBE are single points on those structures. optB88-vdW is close kin to rev-vdW-DF2, so their agreement shows little, and RPBE has no dispersion, so it binds large fragments too weakly. A star marks what is adsorbed. Each fragment is alone in its cell on a clean face, where a film that grows is crowded and rough. Energies are electronic, with no zero-point energy unless they say so. The slab is Ru100, with its lowest 50 atoms held, in a cell of 1.59 nm² by 27.5 Å, with a dipole correction. Its k-mesh is 2×2 shifted for structures and 3×3 shifted for energies, which are extrapolated from a Gaussian smearing of 0.2 eV. Each energy had a search for lower electronic states. rev-vdW-DF2's also tested for a magnet, and the other methods have spin only where it found one. Wavenumbers are with the slab held still, so by the reduced mass the stretch of a bond to one of its atoms is too low, by up to about half where that atom is much the lighter. Reactants and products are each at their lowest found, and apart, from runs that aren't among those timed here. For a metal complex that any cycle doses, a whole silane, H2, O2, O3 and N2O, that is only among the forms in which it lands from the gas. Atoms count as bonded within 1.22 times the sum of their covalent radii plus 0.1 Å, and hollows of different stacking aren't told apart.", "search": "The learned potential PET-MAD began 64 scans, and refined the lowest. Another learned potential climbed from 32 copies of the lowest tops. DFT tried 1 of the lowest paths, and a lower one may exist. Moves between sites and conformers are taken to be faster than the step. One calculator jumped between all these structures, which is the likely cause of any warning on its trajectory's energy.", "known_errors": ["Against 15 barriers of small molecules on Ru, Rh, Ir and NiAl, derived from measurements (three are those of functionals that match molecular beams, one of them RPBE), the mean absolute error was 0.41 eV (46% of the mean size) in rev-vdW-DF2, 0.50 (55%) in r²SCAN+rVV10, 0.35 (39%) in optB88-vdW and 0.16 (18%) in RPBE. On average rev-vdW-DF2 put the 7 from the gas 0.56 eV (77%) too low, the 5 splittings on the surface 0.29 eV (31%) too low and the 3 recombinations 0.28 eV (22%) too high. In rev-vdW-DF2, 29 differences between them of over 0.2 eV (0.87 on average) were 58% off, and 86% had the right sign. So rev-vdW-DF2 missed our pass mark (0.2 eV and 25%, with differences under 50% off and 85% right in sign). RPBE met it. Trends between faces are barely tested. No measured case had a halogen, a precursor or a large ligand, or was on Mo or a silicide.", "In all 26 whole reactions that were checked against tabulated enthalpies (of metal halides, carbonyls and RuO₄), all four methods put the way from the gaseous precursor to the film too far uphill, by a mean 1.6 to 1.9 eV a molecule (47% to 57% of the mean size). Their spread doesn't show this error, and how it's shared among the steps is unknown.", "A random 162 steps were searched again on PET-MAD alone, about three times as hard and from another seed. In rev-vdW-DF2 its top was over 0.1 eV lower (about 14% of a typical barrier) in 24, and that much higher in 11. Only 10 of the lower ones were converged saddles that lead to the products, and those were at most 0.5 eV lower.", "As a test of the program alone, VASP made r²SCAN+rVV10 single points on the same structures for 1099 steps of smaller fragments without spin. Its barriers differed from our DFT code's by a mean 0.004 eV (0.6% of their mean size), and by at most 0.03."], "outcome": "On the lowest proposed path DFT couldn't converge this step's saddle, so the barrier is only an estimate, which may be too high or too low. The top is no stationary point: DFT relaxed it with its reacting coordinates held where PET-MAD's path was highest, and with springs on any other bond within the adsorbate that was about to part. ", "reaction_energy_eV": {"rev-vdW-DF2": -1.38, "r²SCAN+rVV10": -1.44, "optB88-vdW": -1.49, "RPBE": -1.17, "range": "0.32 eV, 23% of their mean size (0.11 eV without RPBE)", "signs": "agree"}, "in_rev-vdW-DF2": {"apart": {"Ru(PhEt)(chd)*": "C to 1 Ru (×4)", "O*": "O to 3 Ru", "Ru(PhEt)*": "Ru to 3 Ru", "cyclo[CH(O)CH2CH2CHCHCH]*": "O to 2 Ru; C to 1 Ru (×2); C to 2 Ru"}, "at_the_top": {"bonds_to_the_slab_Å": {"Ru1–Ru(s)": [3.06], "C20–Ru(s)": [2.09, 2.22], "H21–Ru(s)": [1.84], "H23–Ru(s)": [1.95], "C32–Ru(s)": [2.24], "O34–Ru(s)": [1.96, 1.96, 2.05]}, "own_bonds_Å": {"C2–C6": 1.53, "Ru1–C9": 2.31, "C6–C9": 1.51, "Ru1–C10": 2.3, "C9–C10": 1.42, "Ru1–C12": 2.29, "C10–C12": 1.42, "Ru1–C14": 2.28, "C12–C14": 1.42, "Ru1–C16": 2.27, "C14–C16": 1.41, "Ru1–C18": 2.24, "C9–C18": 1.43, "C16–C18": 1.42, "Ru1–C20": 2.48, "Ru1–H21": 1.88, "C20–H21": 1.28, "Ru1–C22": 2.09, "C20–C22": 1.48, "Ru1–C24": 2.25, "C22–C24": 1.42, "C24–C26": 1.53, "C26–C29": 1.55, "C20–C32": 1.44, "C29–C32": 1.51}, "bader_charge_e": -0.88, "bader_charges_e": {"Ru1": 0.51, "C2": 0.02, "C6": 0.07, "C9": -0.05, "C10": -0.07, "C12": -0.14, "C14": -0.06, "C16": -0.06, "C18": -0.08, "C20": -0.26, "C22": -0.17, "C24": -0.08, "C26": 0.05, "C29": 0.05, "C32": -0.1, "O34": -0.87}, "work_function_eV": {"clean": 5.29, "with_it": 3.69}, "d_band_centre_of_the_bonded_atoms_when_clean_eV": -1.46, "largest_move_of_a_slab_atom_Å": 0.24}}, "notes": ["Ru(PhEt)(chd)* is taken as it lands from the gas, with no full bond from its Ru to the slab. A form with one may be much lower, and may be the one in which it lands on another face.", "Whatever has over nine atoms other than H is in a wider cell than the rest. Each energy is taken against its own cell's clean slab."], "run_times": ["a search for a fragment's poses with the learned potential PET-MAD (133 atoms): 677 s on 16 vCPUs (AMD EPYC).", "a search for a step's saddles with the learned potential PET-MAD (134 atoms): 6,317 s on 16 vCPUs (AMD EPYC).", "rev-vdW-DF2 search for a saddle and its ends in our DFT code, with the learned potential PET-MAD choosing the steps (134 atoms): 25,663 s on 16 vCPUs (AMD EPYC).", "rev-vdW-DF2 relaxation of a slab in our DFT code (100 atoms): 82 s on 16 vCPUs (AMD EPYC).", "rev-vdW-DF2 single point on a slab in our DFT code, with a search for lower electronic states, 3 runs (100 to 134 atoms): 43 to 1,481 s each on 16 vCPUs (AMD EPYC).", "r²SCAN+rVV10 single point on a slab in our DFT code, with a search for lower electronic states, 2 runs (100 to 134 atoms): 330 to 634 s each on 16 vCPUs (AMD EPYC).", "optB88-vdW single point on a slab in our DFT code, with a search for lower electronic states, 2 runs (100 to 134 atoms): 94 to 198 s each on 16 vCPUs (AMD EPYC).", "RPBE single point on a slab in our DFT code, with a search for lower electronic states, 2 runs (100 to 134 atoms): 73 to 169 s each on 16 vCPUs (AMD EPYC).", "searches for saddles and their ends with a learned potential, and not DFT (134 atoms): 34 s on one shared H100.", "rev-vdW-DF2 force constants of an adsorbate by finite differences in our DFT code, 6 runs (134 atoms): 1,581 to 2,656 s each on 16 vCPUs (AMD EPYC)."]}